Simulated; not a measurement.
{"formula": "BaBr2", "space_group": "Pnma", "property": "Bader charges", "method": {"name": "r²SCAN+rVV10, with Bader's analysis of the density", "program": "our DFT code", "known_error": "In our tests on over 100 crystals, our DFT code's and VASP's mean charges of an element differed by 0.01 e in the median, and by about 0.3 e at most, in perchlorates, where our DFT code's match a calculation with all the electrons."}, "notes": ["A Bader charge is not an oxidation state: in a salt it's usually smaller, and in an alloy it also counts how the atoms share the space.", "Our own script averages the atoms' charges, and gives any maximum of the density on a bond between two like atoms of a non-metal or metalloid to those atoms.", "The remaining notes are on the crystal's structure and ground state.", "The gap of a halide in r²SCAN+rVV10 is typically 25 to 35% too narrow, by our tests."], "values": {"mean_charges_e": {"Ba": 1.57, "Br": -0.79}, "mean_basin_volumes_Å3": {"Ba": 27.0, "Br": 36.8}}, "structure": {"cell": {"a": 8.229, "b": 4.934, "c": 9.921}, "sites": [["Ba", "4c", 0.2481, 0.25, 0.1198], ["Br", "4c", 0.0295, 0.25, 0.8294], ["Br", "4c", 0.1436, 0.25, 0.4313]], "relaxed_in": "r²SCAN+rVV10", "starting_structure": "a measured one from the Crystallography Open Database"}, "ground_state": {"method": "r²SCAN+rVV10", "program": "our DFT code", "energy_above_hull_meV_per_atom": 0, "magnetic_order": "none"}, "run_times": {"this_property": ["Our DFT code, r²SCAN+rVV10 single point with Bader charges (12 atoms, 108 k-points): 28 s on 4 vCPUs (AMD EPYC)."]}}